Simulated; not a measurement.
{"material": "an amorphous solid of 70.0% TeO₂, 20.0% WO₃, 10.0% La₂O₃ by moles", "nominal_atomic_percent": {"La": 5.88, "O": 67.65, "Te": 20.59, "W": 5.88}, "how_its_cells_were_made": "The learned potential PET-MAD-S 1.6 cooled 6 melts of about 102 atoms (starting temperature 2700 to 3000 K) at 60 to 67 K/ps, with its pressure corrected to DFT's, to 45% of their starting temperature, and then to 300 K in a few ps. VASP, in r²SCAN+rVV10 without spin, then relaxed each glass's atoms and volume at 0 K. Springs kept the hot anions from pairing. So fast a quench leaves more disorder than a real glass has, and the composition may really crystallise or unmix.", "cell": "Number 5 of 6. One cell's values scatter about the glass's.", "atoms_in_the_cell": {"La": 6, "O": 69, "Te": 21, "W": 6}, "structure": {"method": "A learned potential's quench, last relaxed in r²SCAN+rVV10 by our DFT code.", "cubic_cell_side_angstrom": 11.707, "positions_angstrom": {"La": [[10.78, 3.76, 5.2], [6.39, 1.31, 2.65], [3.35, 11.08, 4.14], [6.73, 6.45, 10.78], [4.55, 8.53, 7.54], [2.42, 5.29, 6.48]], "O": [[3.17, 9.93, 6.24], [5.38, 5.93, 1.08], [5.93, 8.46, 5.56], [4.7, 9.85, 0.54], [2.41, 1.2, 11.64], [5.64, 4.24, 5.56], [2.16, 3.3, 2.95], [6.37, 4.97, 8.54], [8.38, 5.91, 1.06], [10.83, 1.25, 0.3], [10.86, 8.62, 6.34], [9.9, 1.62, 5.84], [1.06, 3.22, 6.59], [2.22, 8.46, 8.71], [10.48, 3.0, 8.06], [3.74, 3.68, 10.41], [7.1, 3.69, 2.52], [2.09, 5.72, 11.28], [0.02, 0.49, 7.49], [11.42, 7.44, 10.1], [6.77, 10.88, 10.52], [4.21, 0.99, 9.96], [10.7, 2.8, 2.89], [7.12, 8.42, 0.19], [10.37, 0.32, 9.47], [8.6, 1.28, 1.43], [2.37, 9.99, 1.95], [1.49, 3.42, 0.62], [5.84, 1.44, 0.29], [9.47, 5.15, 3.71], [2.02, 7.48, 6.18], [4.3, 3.29, 1.17], [2.26, 8.31, 11.42], [4.32, 10.4, 9.15], [3.64, 2.97, 6.68], [1.85, 5.77, 8.8], [6.08, 2.53, 9.24], [4.66, 0.54, 7.1], [11.36, 4.66, 10.63], [6.85, 7.8, 8.64], [11.51, 9.98, 10.84], [10.73, 11.05, 4.44], [8.28, 1.58, 8.32], [5.77, 10.82, 3.79], [1.58, 7.63, 2.43], [6.54, 10.2, 7.65], [4.25, 8.68, 3.42], [1.37, 9.53, 4.42], [4.25, 7.09, 9.85], [5.01, 1.72, 4.56], [3.07, 5.7, 2.43], [9.14, 11.2, 6.94], [1.05, 5.11, 4.4], [6.92, 6.32, 3.51], [11.0, 8.19, 1.14], [4.62, 6.2, 6.96], [1.6, 11.51, 9.43], [8.22, 0.71, 4.1], [7.98, 3.92, 6.96], [1.02, 0.92, 2.28], [11.06, 7.62, 3.72], [10.74, 5.88, 6.16], [8.34, 9.67, 4.69], [3.74, 1.01, 2.33], [9.2, 10.62, 0.27], [6.48, 4.03, 11.25], [2.03, 0.92, 5.36], [8.98, 6.0, 9.78], [9.18, 9.47, 9.2]], "Te": [[6.16, 8.95, 3.81], [6.41, 5.57, 6.67], [10.75, 5.83, 9.26], [4.77, 4.75, 2.33], [1.37, 9.21, 6.31], [10.16, 8.65, 11.25], [1.3, 5.02, 2.55], [5.7, 0.0, 8.74], [3.3, 8.39, 1.58], [8.06, 9.0, 7.81], [9.99, 7.36, 5.29], [6.57, 10.14, 0.51], [11.63, 10.63, 9.0], [9.11, 0.66, 11.3], [5.4, 2.27, 6.27], [0.31, 9.03, 2.73], [10.51, 1.1, 2.25], [1.63, 4.05, 10.51], [7.77, 3.5, 8.79], [3.1, 11.28, 10.66], [2.07, 1.68, 7.02]], "W": [[10.03, 1.36, 7.63], [5.25, 2.81, 10.96], [2.36, 1.91, 1.65], [2.49, 7.21, 9.98], [8.02, 5.26, 2.65], [9.13, 11.21, 5.09]]}}, "density": {"method": "The volume that VASP's r²SCAN+rVV10 gave after the learned potential's quench.", "known_error": "It was 4% from the measured density (root mean square) in 45 oxide glasses and dense films.", "g_per_cm3": 5.92}, "thermal_conductivity": {"method": "Calculated by the harmonic theory of Allen and Feldman, in r²SCAN+rVV10 without spin, by our plane-wave PAW DFT code. That relaxed the cell's atoms again at its volume, to 0.003 eV/Å, and found its force constants by perturbation theory, at 500 eV and Γ. They were interpolated to 4×4×4 wavevectors, with the long-ranged forces of the Born charges. A mode's diffusivity sums its couplings to the others by the heat flux, and we gave that sum's delta function a Gaussian's standard deviation of 0.88 meV, which is four spacings of the lower half of the modes. The modes have Bose–Einstein statistics, and the structure is frozen at every temperature. Anharmonicity, the long free paths of sound waves, any electrons' heat and a film's interfaces are left out.", "known_error": "It usually reads low, and it failed its check on films. For about 55 bulk oxide glasses at room temperature, it gave a median 0.8 of the measured value, and 0.65 to 1.1 for eight in ten. About a quarter of those were measured as diffusivities, which we multiplied by our own heat capacities. For 19 oxide and nitride films the median was 0.8 too, but that range was 0.5 to 1.6, and it predicted the changes between one laboratory's films no better than assuming none. In–Zn and In–Ga–Zn oxides read 0.45 to 0.75, and no oxide of Hf or Zr could be checked. Other temperatures are nearly unchecked, and the cold values can be much lower still, as Si₃N₄'s was at 100 K.", "cautions": ["Some of these results are doubtful; see the notes after them."], "at_300_k_w_per_m_k": 0.515, "along_x_y_and_z_at_300_k_w_per_m_k": [0.511, 0.528, 0.508], "by_temperature_w_per_m_k": {"100 K": 0.319, "150 K": 0.397, "200 K": 0.45, "250 K": 0.488, "300 K": 0.515, "400 K": 0.551, "500 K": 0.572, "600 K": 0.585}, "notes_on_the_results": {"cautions": ["In this cell, some interpolated modes away from Γ are imaginary, and are left out."]}}, "dielectric_response": {"method": "Perturbation theory in r²SCAN+rVV10 by our DFT code, on a shifted 2×2×2 mesh, with the ions' part from the harmonic modes at Γ. One soft mode can dominate that part in a cell.", "known_error": "These weren't themselves checked against measurements. In 356 oxide cells both constants were a median 2% above those of a method in VASP, whose static constant erred by about 25% against measured oxides. That one was 1.6 to 1.8 times too high for five of nine films with much La or Zr, and only 0.4 to 0.6 of the four highest measured constants, those of Nb₂O₅, SrTa₂O₆, LaLuO₃ and a bismuth borate.", "electronic_dielectric_constant": 4.37, "static_dielectric_constant": 23.4, "mean_born_charges_e": {"La": 4.7, "O": -2.2, "Te": 4.33, "W": 5.44}}, "run_times": ["r²SCAN+rVV10 relaxation, perturbation theory with a field and Allen–Feldman sums in our DFT code (102 atoms): 894 s on 16 vCPUs (AMD EPYC)."]}